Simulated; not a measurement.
{"material": "MgAl₂S₄ on MoSe₂", "family": "stacked monolayers of unlike semiconductors", "design": {"first": "MoSe2", "second": "MgAl2S4"}, "what": "The band offsets of one monolayer on another. The barrier for an electron is the second sheet's conduction edge less the first's, and for a hole the first's valence edge less the second's. Where a sheet's two faces are of different elements, the one named last faces the other sheet. A polar sheet's free structure may be given either way up. No sheet's stability was tested. Structures are Cartesian, in Å.", "method": "The programs are VASP 6.6.1 (our patched build r9) and our DFT code, both without spin polarisation. Each free sheet is relaxed in r²SCAN+rVV10 in VASP, within its structure type, after a rough relaxation in PBEsol. Its band edges against the vacuum are from HSE06 in VASP, plus a shift by spin–orbit coupling. Its r²SCAN edges, which are given for comparison, are also VASP's, without the coupling. For MoSe₂, the spin–orbit shift is from r²SCAN in VASP. For MgAl₂S₄, the spin–orbit shift is from r²SCAN in VASP. A slightly strained common cell gives the spacing, the binding and the dipole that joining makes, which is added to the offsets. The stack is relaxed in r²SCAN+rVV10 in VASP, with no dipole correction, and then in our DFT code, with a dipole correction, to forces of 0.03 eV/Å. Its binding and dipole are from single points in r²SCAN+rVV10 in our DFT code, with a dipole correction and without spin–orbit coupling. The common cell stands for a twisted or incommensurate stack, on which the spacing and binding depend. The sheets' mixing of states and screening of each other are left out, as are excitons, and an alloy is one ordered cell. The check against measurements used only VASP, with spin–orbit shifts from r²SCAN, so the steps in our DFT code are untested against measurement.", "check_against_measurements": {"summary": "No barrier for electrons was scored against a measurement in this family. Five between dichalcogenides of Mo, W or Pt were missed by 0.07 eV on average (Baranowski 2017, Li 2021, Catanzaro 2023, Zhao 2024, Zhang 2025). The one that was found for another sheet, from MoS₂ into BN, is converted from two measurements for holes that disagree (Xing 2020, Huberich 2026), and the calculation is 1.3 eV under their mean. The barrier for holes failed its check, mostly through doubtful measurements that it missed by up to 2.8 eV, as from WSe₂ into SnS₂ (Zribi 2019). It was 0.4 to 0.5 eV too small into BN from three dichalcogenides (Ulstrup 2019, Sushko 2020, Magorrian 2022), and 0.4 too large from MoSe₂ into PbI₂ (Xiao 2020). From WS₂ into GaS it is 0.97 eV, against 0.58 for stoichiometric GaS and 0.92 for a sulphur-poor film (Lu 2021). The least change below is a guess from those misses. No binding energy was checked.", "properties": {"barrier for electrons": {"bar": "unchecked", "least_change_taken_as_resolved": "0.6 eV"}}, "failed": {"barrier for holes": "an error in a change of 1.12 eV, against a bar of 0.35 and 1.07 for predicting no change, mostly through three doubtful measurements among nine"}}, "caution": "Some of these results are doubtful; see the notes after them.", "first": {"name": "MoSe2", "formula": "MoSe2", "structure_type": "trigonal prisms, like MoS₂", "edges_against_the_facing_vacuum_eV": {"r2SCAN": {"valence": -5.551, "conduction": -3.987}, "HSE06": {"valence": -5.744, "conduction": -3.84}, "HSE06_with_spin_orbit_shift": {"valence": -5.643, "conduction": -3.849}}, "edges_in_this_cell's_zone": ["K", "K"], "gap_eV": 1.795, "least_direct_gap_eV": 1.795, "vacuum_rise_from_far_to_facing_side_eV": 0.0, "before_relaxing": {"symbols": ["Se", "Mo", "Se"], "cell": [[3.3536, 0.0, 0.0], [-1.6768, 2.904303, 0.0], [0.0, 0.0, 17.349461]], "positions": [[-0.0, 1.936202, 7.0], [0.0, 0.0, 8.674731], [-0.0, 1.936202, 10.349461]]}, "relaxed": {"symbols": ["Se", "Mo", "Se"], "cell": [[3.307754, 0.0, 0.0], [-1.653877, 2.864599, 0.0], [0.0, 0.0, 17.318361]], "positions": [[-0.0, 1.909733, 7.0], [-0.0, 0.0, 8.65918], [-0.0, 1.909733, 10.318361]]}}, "second": {"name": "MgAl2S4", "formula": "MgAl2S4", "structure_type": "octahedra between two planes of tetrahedra", "edges_against_the_facing_vacuum_eV": {"r2SCAN": {"valence": -5.553, "conduction": -3.004}, "HSE06": {"valence": -5.929, "conduction": -2.881}, "HSE06_with_spin_orbit_shift": {"valence": -5.899, "conduction": -2.881}}, "edges_in_this_cell's_zone": ["Γ", "M"], "gap_eV": 3.018, "least_direct_gap_eV": 3.237, "vacuum_rise_from_far_to_facing_side_eV": -0.0, "before_relaxing": {"symbols": ["Mg", "S", "Al", "S", "Al", "S", "S"], "cell": [[3.715232, 0.0, 0.0], [-1.857616, 3.217485, 0.0], [0.0, 0.0, 23.038373]], "positions": [[0.0, 0.0, 11.519186], [-0.0, 2.14499, 10.138035], [-0.0, 2.14499, 7.967679], [1.857616, 1.072495, 12.900337], [1.857616, 1.072495, 15.070693], [0.0, 0.0, 7.0], [0.0, 0.0, 16.038372]]}, "relaxed": {"symbols": ["Mg", "S", "Al", "S", "Al", "S", "S"], "cell": [[3.6778, 0.0, 0.0], [-1.8389, 3.185068, 0.0], [0.0, 0.0, 22.991426]], "positions": [[0.0, 0.0, 11.495713], [-0.0, 2.123379, 10.111002], [-0.0, 2.123379, 7.956874], [1.8389, 1.061689, 12.880424], [1.8389, 1.061689, 15.034552], [0.0, 0.0, 7.0], [0.0, 0.0, 15.991426]]}}, "alignment": "type I, with both carriers lowest in MoSe₂", "barriers_from_first_into_second_eV": {"electron": 0.875, "hole": 0.348}, "stack": {"principal_strains": [[-0.0184, -0.0184], [0.0194, 0.0194]], "spacing_A": 3.552, "rigid_binding_meV_per_A2": 14.11, "rise_of_second_sheet_by_the_dipole_eV": -0.093, "before_relaxing": {"symbols": ["Se", "Mo", "Se", "Se", "Mo", "Se", "Se", "Mo", "Se", "Se", "Mo", "Se", "Mg", "S", "Al", "S", "Al", "S", "S", "Mg", "S", "Al", "S", "Al", "S", "S", "Mg", "S", "Al", "S", "Al", "S", "S"], "cell": [[6.493981, 0.0, 0.0], [-3.246991, 5.623953, 0.0], [0.0, 0.0, 29.648787]], "positions": [[-0.0, 1.874651, 7.0], [0.0, 0.0, 8.65918], [-0.0, 1.874651, 10.318361], [-1.623495, 4.686627, 7.0], [-1.623495, 2.811976, 8.65918], [-1.623495, 4.686627, 10.318361], [3.246991, 1.874651, 7.0], [3.246991, 0.0, 8.65918], [3.246991, 1.874651, 10.318361], [1.623495, 4.686627, 7.0], [1.623495, 2.811976, 8.65918], [1.623495, 4.686627, 10.318361], [3.556991, 2.044651, 18.153074], [2.47466, 0.17, 19.537785], [2.47466, 0.17, 21.691913], [1.39233, 2.044651, 16.768363], [1.39233, 2.044651, 14.614235], [3.556991, 2.044651, 22.648787], [3.556991, 2.044651, 13.657361], [0.31, 3.919302, 18.153074], [-0.77233, 2.044651, 19.537785], [-0.77233, 2.044651, 21.691913], [-1.85466, 3.919302, 16.768363], [-1.85466, 3.919302, 14.614235], [0.31, 3.919302, 22.648787], [0.31, 3.919302, 13.657361], [0.31, 0.17, 18.153074], [2.47466, 3.919301, 19.537785], [2.47466, 3.919301, 21.691913], [4.639321, 0.17, 16.768363], [4.639321, 0.17, 14.614235], [0.31, 0.17, 22.648787], [0.31, 0.17, 13.657361]]}, "relaxed": {"symbols": ["Se", "Mo", "Se", "Se", "Mo", "Se", "Se", "Mo", "Se", "Se", "Mo", "Se", "Mg", "S", "Al", "S", "Al", "S", "S", "Mg", "S", "Al", "S", "Al", "S", "S", "Mg", "S", "Al", "S", "Al", "S", "S"], "cell": [[6.493981, 0.0, 0.0], [-3.246991, 5.623953, 0.0], [0.0, 0.0, 29.975925]], "positions": [[-0.175392, 1.7133, 7.106188], [-0.169932, -0.160319, 8.784048], [-0.176407, 1.715675, 10.463422], [-1.797053, 4.522013, 7.106322], [-1.800423, 2.647676, 8.782991], [-1.796065, 4.520517, 10.464158], [3.070444, 1.709837, 7.10512], [3.07378, -0.166261, 8.781799], [3.066452, 1.707028, 10.45336], [1.453272, 4.525661, 7.10595], [1.447568, 2.650881, 8.781555], [1.456985, 4.527299, 10.459261], [3.655444, 2.136629, 18.446218], [2.574051, 0.2638, 19.806988], [2.575199, 0.263256, 21.966504], [1.489858, 2.136838, 17.0893], [1.488893, 2.137953, 14.929822], [3.657442, 2.137592, 22.889691], [3.660956, 2.142242, 14.021935], [0.409169, 4.011408, 18.4499], [-0.674197, 2.137556, 19.806711], [-0.672179, 2.137522, 21.966391], [-1.755104, 4.015068, 17.095573], [-1.754566, 4.015826, 14.936783], [0.410141, 4.012156, 22.888986], [0.404628, 4.012349, 14.009383], [0.408464, 0.262793, 18.450694], [2.573452, 4.011426, 19.806957], [2.574921, 4.011879, 21.966532], [4.739401, 0.260853, 17.090756], [4.741159, 0.262092, 14.931421], [0.41029, 0.26281, 22.888709], [0.409258, 0.261379, 14.004135]]}}, "notes_on_the_results": {"warnings": ["One barrier is too near zero for this method to settle the type of alignment."]}, "run_times": ["relaxation in r²SCAN+rVV10, in our DFT code (33 atoms): 73 s on 8 vCPUs (Intel Xeon).", "single point in r²SCAN+rVV10, in our DFT code, 3 runs (12 to 33 atoms): 14 to 33 s each on 8 vCPUs (AMD EPYC, Intel Xeon)."]}